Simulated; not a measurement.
{"formula": "Cu2Ag5Zn4", "space_group": "C2/m", "property": "electric field gradients and quadrupole couplings", "method": {"name": "r²SCAN", "program": "dft", "known_error": "In our tests on 74 crystals, 83 quadrupole couplings of various elements lay typically 10% from the measured ones, and within 25% four times in five, though small ones can be far off."}, "notes": ["The gradients are for atoms at rest. Vzz is the tensor's principal value of largest size. A coupling is the size of eQVzz/h, for the isotope's tabulated quadrupole moment Q (Stone, IAEA, INDC(NDS)-0833, 2021). A site's number counts its element's sites in the structure's order."], "caution": "Some of these results are doubtful; see the notes after them.", "values": {"sites": {"Cu": {"Vzz_1e21_V_per_m2": -1.58, "asymmetry": 0.41, "Vzz_axis": "towards a neighbouring Cu", "isotope": "63Cu", "quadrupole_coupling_size_MHz": 8.43, "highest_NQR_line_MHz": 4.33}, "Ag1": {"Vzz_1e21_V_per_m2": 1.95, "asymmetry": 0.94}, "Ag2": {"Vzz_1e21_V_per_m2": -0.98, "asymmetry": 0.09}, "Ag3": {"Vzz_1e21_V_per_m2": -1.62, "asymmetry": 0.66}, "Zn1": {"Vzz_1e21_V_per_m2": 1.14, "asymmetry": 0.57, "isotope": "67Zn", "quadrupole_coupling_size_MHz": 3.37, "highest_NQR_line_MHz": 0.958}, "Zn2": {"Vzz_1e21_V_per_m2": null}}}, "structure": {"cell": {"a": 16.771, "b": 2.883, "c": 7.084, "beta": 105.51}, "sites": [["Cu", "4i", 0.0666, 0, 0.4377], ["Ag", "2a", 0, 0, 0], ["Ag", "4i", 0.2946, 0, 0.3749], ["Ag", "4i", 0.3576, 0, 0.7862], ["Zn", "4i", 0.1827, 0, 0.9326], ["Zn", "4i", 0.4451, 0, 0.2717]], "relaxed_in": "r²SCAN", "starting_structure": "a calculated one from the Alexandria database"}, "ground_state": {"method": "r²SCAN", "program": "dft", "energy_above_hull_meV_per_atom": 66, "magnetic_order": "none"}, "notes_on_the_results": {"notes": ["In 10²¹ V/m², Vzz comes out as +0.43 (asymmetry 0.38) at Zn2. That isn't given as a value, since it changes much with the k-points.", "At Cu, a coarser mesh of k-points changes the gradient by 11%.", "By Löwdin's projections, Cu's d orbitals hold 9.83 electrons, and dxy + dx²−y² − (dxz + dyz)/2 − dz² is 0.00, with z along the axis of Vzz. These counts move charge from anions to cations, so they compare only between sites with like neighbours, and to about 0.03 electron. A positive imbalance makes Vzz more positive, but uneven p orbitals, which aren't counted, often outweigh it.", "At Ag1, Ag2, Ag3 and Zn1, a coarser mesh of k-points may change the gradient by up to a quarter, or by 0.04 × 10²¹ V/m² where it is small.", "Where the asymmetry is near 1, Vzz's sign and axis say little."]}, "run_times": {"this_property": ["r²SCAN single point with electric field gradients, 2 runs (11 atoms): 13 s (648 k-points) and 55 s (1,296 k-points) on 16 vCPUs.", "r²SCAN single point (11 atoms, 648 k-points): 25 s on 16 vCPUs (AMD EPYC).", "Together these used 25 vCPU-minutes."]}}